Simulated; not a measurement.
{"formula": "CuGaGeTe4", "space_group": "I-4", "property": "spin–orbit splittings at the band edges", "method": {"name": "r²SCAN with spin–orbit coupling", "program": "dft", "known_error": "In our tests on 11 semiconductors with no atom heavier than tellurium, r²SCAN's split-off energies were typically 5% under the measured ones (in Carrier and Wei, arXiv:cond-mat/0403409), while its gaps are usually too narrow, and its spin splittings have had only one test against measurement (Sakano et al., arXiv:1205.3005)."}, "notes": ["The bands, and so the gap, were made self-consistent with spin–orbit coupling, with no atom moved.", "Coordinates of k are in the reciprocal axes of the conventional cell.", "The remaining notes are on the crystal's structure and ground state.", "r²SCAN+rVV10 puts Cu's and Ag's filled d levels too high, so such a compound's gap is typically 0.6 to 1.1 eV too narrow, and can close.", "With spin–orbit coupling a gap in r²SCAN+rVV10 is usually too narrow, so it needn't be nearer the real one than the gap without."], "caution": "Some of these results are doubtful; see the notes after them.", "values": {"r²SCAN_gap_without_the_coupling_eV": 0.39, "r²SCAN_gap_with_the_coupling_eV": 0.18, "valence_top_at": "Γ", "conduction_bottom_at": "zone-boundary point k = (0, 0, 1)", "valence_split_off_energy_eV": 0.66, "valence_spin_splitting_meV": 0, "valence_spin_splitting_coefficient_α_eV_Å": 0.29, "conduction_spin_splitting_meV": 0, "conduction_spin_splitting_coefficient_α_eV_Å": 0.12}, "structure": {"cell": {"a": 5.891, "c": 11.668}, "sites": [["Cu", "2a", 0, 0, 0], ["Ga", "2c", 0, 0.5, 0.25], ["Ge", "2b", 0, 0, 0.5], ["Te", "8g", 0.2271, 0.2667, 0.868]], "relaxed_in": "r²SCAN+rVV10", "starting_structure": "a calculated one, made by putting other elements into a structure from the Materials Project or the Crystallography Open Database and relaxing it with the learned potential PET-OMat"}, "ground_state": {"method": "r²SCAN+rVV10", "program": "dft", "energy_above_hull_meV_per_atom": 0, "magnetic_order": "none"}, "notes_on_the_results": {"notes": ["r²SCAN's gap with the coupling, 0.18 eV, is well under HSE06's with spin–orbit coupling, 0.53, which can make the spin splittings many times too large.", "Without the coupling, the valence edge at Γ has three levels within 165 meV. With it, the second pair of levels there lies 117 meV lower than the first, and the third 733 meV lower. That fits one threefold level which the crystal field has split, with a split-off energy of 660 meV, though the levels' orbitals weren't examined.", "Without the coupling, the conduction edge isn't a threefold level that lies clear of the other bands, so it gets no split-off energy.", "Spins at the valence edge: the band's two branches lie within 1 meV of each other. Near Γ they part by 2αk, with a linear coefficient α of 0.29 eV Å across [0 0 1] and next to nothing along it. The two branches carry next to no spin.", "Spins at the conduction edge: the band's two branches lie within 1 meV of each other. Near the zone-boundary point k = (0, 0, 1) they part by 2αk, with a linear coefficient α of 0.12 eV Å across [0 0 1] and next to nothing along it. The spins turn the opposite way to k as k goes round the point, in Dresselhaus's pattern. Their component along any one axis makes up at most 50% of their squared length, with each direction of k weighted by its splitting squared. Rashba's pattern makes up 0% of the spins' squared length, with the same weights."]}, "run_times": {"this_property": ["r²SCAN single point, 2 runs (7 atoms): 8 s (4×4×4 k-mesh) and 9 s (200 k-points) on 4 vCPUs (AMD EPYC).", "r²SCAN single point with band energies, 2 runs (7 atoms, 128 k-points): 10 s (bands at 6 k-points) and 19 s (bands at 97 k-points) on 4 vCPUs (AMD EPYC).", "r²SCAN+SOC single point with band energies (7 atoms, 75 k-points, with a search for the band edges over many further k-points): 34 s on 16 vCPUs (AMD EPYC).", "Together these used 12 vCPU-minutes."]}}